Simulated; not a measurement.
{"formula": "VO2", "space_group": "Pnma", "property": "phonon spectrum", "method": {"name": "harmonic phonons by finite displacements in r²SCAN+U", "program": "The DFT code for the forces and phonopy 4.13 for the interpolation, with our own scripts for the force constants and sums", "known_error": "In our tests of r²SCAN on magnetic insulators, mostly with a U, the highest optical frequency at Γ, without any longitudinal shift, was typically 1% from the measured one and at worst 35% (17 crystals), and the entropy, which lacks the spins' part, up to 22% too low (4)."}, "notes": ["The force constants are from frozen waves at 8 distinct wavevectors, on a superlattice that is at least 7 Å across.", "The LO–TO splitting is from Born charges and ε∞ found by perturbation theory with PBEsol+U, on the crystal as relaxed in PBEsol+U, with a U of 2.4 eV on V, so the longitudinal modes and the highest frequency are less sure than the rest.", "On a superlattice under 10 Å across the displacements may be off by 5% or more, since it has few of the long waves on which they rest.", "The sums over the modes are given whether or not the crystal survives to each temperature, and leave out anharmonicity, thermal expansion and the spins' part.", "An instability between the calculated wavevectors could be missed, as could a weak one to a uniform strain.", "The Debye temperature is that of a Debye spectrum with the same mean frequency, and can lie far from the usual one, which rests on the sound waves.", "The dispersion's lines are in the reciprocal axes of the conventional cell, and run from Γ up to the wave that doubles the primitive cell. A point with * is interpolated, which is least sure for the lowest branches, and can make a real mode imaginary. At ζ = 0 the longitudinal modes have their shift for that direction. On a superlattice under 10 Å across, a low mode with * can be off by half or more, as one was in our test of HfVGe.", "Wavevectors q are in the reciprocal axes of the conventional cell.", "The remaining notes are on the crystal's structure and ground state.", "A crystal with this formula and space group has been made, but this one began from another, predicted structure, and needn't have the same arrangement of atoms.", "r²SCAN+U can choose the wrong magnetic order, or give one to a crystal that really has none.", "A U can give moments to a compound with one d electron that really has none, as it does the metal SrVO₃, and VO₂, whose ions really pair."], "caution": "The crystal's structure or ground state is in some doubt; see the notes after the results.", "values": {"has_imaginary_modes": false, "highest_frequency_cm-1": 931, "optical_frequencies_at_gamma_cm-1": [76, 131, 133, 196, 199, 224, 228, 228, 240, 277, 278, 287, 288, 296, 321, 329, 382, 407, 425, 468, 493, 541, 550, 584, 585, 587, 637, 664, 665, 824, 834, 883, 928], "frequencies_at_zone_boundary_cm-1": {"q = (1/2, 0, 1/2)": [40, 40, 78, 78, 159, 159, 188, 188, 208, 208, 269, 269, 277, 277, 291, 291, 311, 311, 312, 312, 453, 453, 460, 460, 545, 545, 587, 587, 606, 606, 664, 664, 876, 876, 926, 926], "q = (0, 0, 1/2)": [44, 44, 78, 78, 120, 120, 203, 203, 226, 226, 234, 234, 244, 244, 292, 292, 320, 320, 365, 365, 412, 412, 487, 487, 545, 545, 585, 585, 645, 645, 664, 664, 829, 829, 928, 928], "q = (0, 1/2, 1/2)": [70, 70, 131, 131, 142, 142, 223, 223, 259, 259, 264, 264, 300, 300, 313, 313, 350, 350, 409, 409, 420, 420, 453, 453, 545, 545, 560, 560, 666, 666, 723, 723, 818, 818, 890, 890], "q = (1/2, 0, 0)": [78, 78, 109, 109, 121, 121, 186, 186, 207, 207, 251, 251, 270, 270, 283, 283, 312, 312, 373, 373, 398, 398, 479, 479, 545, 545, 587, 587, 611, 611, 664, 664, 870, 870, 931, 931], "q = (0, 1/2, 0)": [85, 85, 135, 135, 177, 177, 182, 182, 220, 220, 282, 282, 312, 312, 322, 322, 354, 354, 404, 404, 423, 423, 452, 452, 539, 539, 564, 564, 665, 665, 724, 724, 818, 818, 890, 890], "q = (1/2, 1/2, 0)": [120, 120, 120, 120, 195, 195, 195, 195, 264, 264, 264, 264, 282, 282, 282, 282, 395, 395, 395, 395, 428, 428, 428, 428, 552, 552, 552, 552, 683, 683, 683, 683, 874, 874, 874, 874], "q = (1/2, 1/2, 1/2)": [149, 149, 149, 149, 176, 176, 176, 176, 231, 231, 231, 231, 318, 318, 318, 318, 387, 387, 387, 387, 428, 428, 428, 428, 553, 553, 553, 553, 683, 683, 683, 683, 874, 874, 874, 874]}, "dispersion_cm-1": {"(ζ, 0, 0)": {"ζ = 0": [0, 0, 0, 76, 131, 133, 196, 199, 224, 228, 228, 240, 278, 282, 287, 288, 296, 321, 329, 382, 407, 425, 468, 493, 541, 550, 584, 585, 587, 652, 664, 665, 824, 883, 928, 928], "ζ = 1/4*": [39, 52, 56, 114, 114, 154, 174, 199, 219, 219, 220, 245, 273, 278, 290, 297, 306, 324, 339, 371, 392, 445, 447, 496, 542, 548, 585, 587, 593, 637, 664, 665, 843, 881, 929, 930], "ζ = 1/2": [78, 78, 109, 109, 121, 121, 186, 186, 207, 207, 251, 251, 270, 270, 283, 283, 312, 312, 373, 373, 398, 398, 479, 479, 545, 545, 587, 587, 611, 611, 664, 664, 870, 870, 931, 931]}, "(0, ζ, 0)": {"ζ = 0": [0, 0, 0, 76, 131, 133, 196, 199, 224, 228, 228, 240, 277, 278, 287, 288, 301, 321, 329, 382, 407, 425, 468, 493, 550, 584, 585, 587, 637, 664, 665, 728, 824, 834, 883, 928], "ζ = 1/4*": [50, 80, 98, 147, 157, 158, 175, 185, 211, 255, 263, 268, 271, 304, 306, 321, 331, 361, 363, 373, 403, 410, 438, 486, 548, 553, 579, 581, 629, 672, 708, 728, 820, 828, 883, 913], "ζ = 1/2": [85, 85, 135, 135, 177, 177, 182, 182, 220, 220, 282, 282, 312, 312, 322, 322, 354, 354, 404, 404, 423, 423, 452, 452, 539, 539, 564, 564, 665, 665, 724, 724, 818, 818, 890, 890]}, "(0, 0, ζ)": {"ζ = 0": [0, 0, 0, 76, 131, 133, 196, 199, 224, 228, 228, 240, 277, 278, 287, 288, 296, 322, 329, 382, 407, 425, 468, 505, 541, 550, 584, 587, 637, 653, 664, 665, 824, 834, 926, 928], "ζ = 1/4*": [31, 32, 39, 93, 113, 131, 200, 212, 215, 228, 229, 236, 251, 270, 288, 291, 310, 327, 338, 383, 404, 421, 474, 500, 542, 548, 584, 587, 640, 651, 664, 665, 826, 833, 927, 929], "ζ = 1/2": [44, 44, 78, 78, 120, 120, 203, 203, 226, 226, 234, 234, 244, 244, 292, 292, 320, 320, 365, 365, 412, 412, 487, 487, 545, 545, 585, 585, 645, 645, 664, 664, 829, 829, 928, 928]}}, "density_of_states": {"bin_width_cm-1": 50, "percent_of_modes": [1, 5, 8, 8, 8, 11, 9, 7, 7, 4, 3, 8, 3, 6, 2, 0, 3, 5, 3]}, "mean_frequency_cm-1": 412, "mean_frequency_by_element_cm-1": {"V": 365, "O": 436}, "debye_temperature_of_the_mean_frequency_K": 791, "widest_gap_cm-1": 89, "branch_groups": [{"branches": 24, "range_cm-1": [0, 505], "kinetic_energy_percent": {"O": 60, "V": 40}}, {"branches": 8, "range_cm-1": [536, 728], "kinetic_energy_percent": {"O": 81, "V": 19}}, {"branches": 4, "range_cm-1": [817, 931], "kinetic_energy_percent": {"O": 78, "V": 22}}], "zero_point_energy_meV_per_atom": 76.7, "vibrational_free_energy_meV_per_atom": {"50 K": 77, "100 K": 75, "200 K": 68, "298 K": 54, "600 K": -24, "1000 K": -181}, "vibrational_entropy_J_per_K_mol_atoms": {"50 K": 1.0, "100 K": 3.9, "200 K": 10.8, "298 K": 17.1, "600 K": 31.4, "1000 K": 43.4}, "isochoric_heat_capacity_J_per_K_mol_atoms": {"50 K": 2.2, "100 K": 6.6, "200 K": 13.7, "298 K": 17.8, "600 K": 22.6, "1000 K": 24.0}, "isochoric_specific_heat_at_298_K_J_per_g_K": 0.644, "mean_on_site_force_constant_N_per_m": {"V": 531, "O": 237}, "rms_displacement_along_one_axis_at_298_K_Å": {"V": 0.076, "O": 0.104}, "rms_displacement_along_one_axis_at_0_K_Å": {"V": 0.038, "O": 0.061}, "rms_displacement_by_axis_at_298_K_Å": {"V": {"a": 0.088, "b": 0.065, "c": 0.072}, "O": {"a": 0.117, "b": 0.094, "c": 0.099}}}, "measured": ["Measured on VO2 (phase not stated): Debye temperature 700 K (powder, calorimetric, from heat capacity at 150 K, insulating phase).", "Measured on VO2 (P21/c): Debye temperature 700 K (calorimetric, from heat capacity at 50-100 K, vacuum adiabatic calorimetry).", "Measured on VO2 (P21/c): Debye temperature 750 K.", "Measured on V2O4 (α, P21/c): heat capacity 27.96 cal/(mol K), or 19.5 J/(K·mol of atoms) (298 K).", "Measured on V2O4 (P21/c): heat capacity 120.5 J/(mol K) (300 K).", "Measured on V2O4 (α, P21/c): heat capacity 27.96 cal/(mol K) (298 K).", "Measured on VO2 (low-temperature phase, P21/c): highest zone-centre phonon 710 cm⁻¹ (infrared-active, E perpendicular to a_m, infrared spectroscopy).", "Measured on VO2 (α): standard entropy 12.32 cal/(mol K) (298 K).", "Measured on V2O4 (P21/c): standard entropy 101.7 J/(mol K) (298 K).", "Measured on VO2 (monoclinic, P21/c): standard entropy 12.37 cal/(mol K) (298 K)."], "structure": {"cell": {"a": 5.634, "b": 3.65, "c": 8.867}, "sites": [["V", "4c", -0.0284, 0.25, 0.1321], ["O", "4c", 0.203, 0.25, 0.2884], ["O", "4c", 0.4481, 0.25, 0.5818]], "relaxed_in": "r²SCAN+U (U = 1 eV on V)", "starting_structure": "a calculated one from the Alexandria database"}, "ground_state": {"method": "r²SCAN+U", "program": "dft", "energy_above_hull_meV_per_atom": 29, "magnetic_order": "ferromagnetic"}, "notes_on_the_results": {"notes": ["The optical frequencies at Γ are without the shift of the longitudinal modes, which takes none above the highest.", "The zone's boundary is listed only where a wave doubles the cell. The softest mode there has 56% of its kinetic energy on V and 44% on O. O moves furthest.", "The forces are those of its calculated ferromagnetic order at 0 K.", "The remaining notes are on the crystal's structure and ground state.", "The crystal's relaxation moved far from the starting structure.", "The crystal lies 29 meV per atom above another structure of this formula, one from our own calculations in space group P2_1/c.", "Another structure of this formula, a measured one (COD 3000344) in space group P2_1/c, lies 20 meV per atom below the crystal.", "The gap depends on the magnetic order: on the k-points of the final runs in r²SCAN+U, an order with opposed spins at +13.6 meV per V has a gap about 0.5 eV wider than the given order's."]}, "run_times": {"this_property": ["r²SCAN+U single point, 52 runs (spin-polarised): from 17 s (12 atoms, 288 k-points) to 1.8 min (24 atoms, 144 k-points) on 16 vCPUs (AMD EPYC), summing to 60 min.", "PBEsol+U single point, 6 runs (12 atoms, spin-polarised): from 9 s (36 k-points, light settings) to 32 s (256 k-points) on 4 vCPUs (AMD EPYC), summing to 1.7 min.", "PBEsol+U search for the lowest filling of the orbitals, 2 runs (12 atoms, 18 k-points, spin-polarised, light settings): 6 to 8 s each on 4 vCPUs (AMD EPYC).", "PBEsol+U relaxation (12 atoms, 96 k-points, spin-polarised, 9 steps): 22 s on 16 vCPUs (AMD EPYC).", "PBEsol+U single point with band energies (12 atoms, 210 k-points, bands at 149 k-points, spin-polarised): 15 s on 16 vCPUs (AMD EPYC).", "PBEsol+U single point with band energies, 2 runs (12 atoms, 210 k-points, spin-polarised): 22 s (bands at 8 k-points) and 25 s (bands at 25 k-points) on 4 vCPUs (AMD EPYC).", "PBEsol+U DFPT permittivity and Born charges with their ground state (12 atoms, 126 k-points, 504-point k-mesh for the field's response in a reduced basis, 840-point k-mesh for the sum of the electric susceptibility, spin-polarised): 3.6 min on 16 vCPUs (AMD EPYC).", "phonopy, phonon spectrum and thermal properties from given force constants (12 atoms): 4 s on 4 vCPUs (Intel Xeon).", "phonopy, phonon density of states from given force constants (12 atoms): 3 s on 4 vCPUs (AMD EPYC).", "phonopy, phonon dispersion from given force constants (12 atoms): 2 s on 4 vCPUs (AMD EPYC).", "Together these used 17 vCPU-hours."]}}